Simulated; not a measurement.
{"formula": "YPO4·2H2O", "space_group": "C2/c", "property": "band gap under pressure", "method": {"name": "r²SCAN+rVV10, from cells of slightly less and more volume with the shape and atoms relaxed, at 0 K", "program": "dft", "known_error": "In our tests of r²SCAN on nine mostly stiff crystals without moments, the gap's dE/d ln V was on average 1.0 eV from the measured one and its dE/dP 7 meV per GPa, though a soft crystal's error per GPa can be many times that."}, "notes": ["Its molecules, chains or layers are only weakly bound to one another, so the modulus, and any slope per GPa, is rough.", "The remaining notes are on the crystal's structure and ground state.", "The gap in r²SCAN+rVV10 is typically 20 to 30% too narrow, by our tests."], "values": {"gap_slope_with_pressure_meV_per_GPa": 96.1, "gap_slope_with_log_volume_eV": -7.44, "least_direct_gap_slope_with_log_volume_eV": -7.23, "hydrostatic_bulk_modulus_GPa": 77.4}, "structure": {"cell": {"a": 6.136, "b": 14.89, "c": 5.551, "beta": 116.04}, "sites": [["Y", "4e", 0, 0.1697, 0.25], ["H", "8f", 0.2478, 0.0847, 0.7638], ["H", "8f", 0.2484, 0.0013, 0.5868], ["P", "4e", 0, 0.6696, 0.25], ["O", "8f", 0.0871, 0.2719, 0.5806], ["O", "8f", 0.2213, 0.0666, 0.5821], ["O", "8f", 0.2243, 0.3873, 0.922]], "relaxed_in": "r²SCAN+rVV10", "starting_structure": "a calculated one from the Materials Project"}, "ground_state": {"method": "r²SCAN+rVV10", "program": "dft", "energy_above_hull_meV_per_atom": 10, "band_gap_eV": 6.53, "magnetic_order": "none"}, "notes_on_the_results": {"notes": ["With 2% less and more volume (steps of 0.02 in ln V), and the shape and atoms relaxed, the pressure changes by +1.63 and −1.47 GPa, which is a bulk modulus of 77.4 GPa. Each 1% of volume changes a by 0.25%, b by 0.23% and c by 0.30%, and the angles too.", "The r²SCAN+rVV10 gap changes by +149 meV when squeezed and by −149 meV when stretched, so dE/d ln V is −7.44 eV and dE/dP is 96.1 meV per GPa.", "The least direct gap changes by +144 meV when squeezed and by −145 meV when stretched, so its dE/d ln V is −7.23 eV and its dE/dP is 93.4 meV per GPa."]}, "run_times": {"this_property": ["r²SCAN+rVV10 relaxation in a fixed cell, 9 runs (24 atoms, 192 k-points): from 12 s (1 step) to 38 s (6 steps) on 16 vCPUs (AMD EPYC), summing to 4.0 min.", "r²SCAN+rVV10 single point with band energies, 3 runs (24 atoms, 48 k-points): from 8 s (bands at 59 k-points) to 10 s (bands at 64 k-points) on 16 vCPUs (AMD EPYC), summing to 27 s.", "Together these used 72 vCPU-minutes."]}}